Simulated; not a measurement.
{"formula": "KSrPuO4", "space_group": "Cm", "property": "magnetic ground state among collinear orders", "method": {"name": "r²SCAN", "program": "dft", "known_error": "On compounds of Ce, Yb and the actinides in our tests, it told rightly whether a magnet has a net moment or is an antiferromagnet in 29 of 41, and gave moments to 30 of 43 that have no magnetic order."}, "notes": ["The moments are spins alone, and a site's is that within a sphere whose radius is about 0.4 of its atom's shortest bond.", "A label such as Pu1 counts that element's sites, in the structure's order.", "The values with spin–orbit coupling rest on a further run, with no atom moved and the spins started along c. All the others leave it out. A small change in an actinide's spin doesn't show that the coupling matters little.", "A partly filled 5f shell has several states in r²SCAN, and a calculation can end in one that is up to 0.1 eV per atom above the lowest, with another gap and another ranking of the magnetic orders. An order of the 5f electrons can distort a crystal far more here than it really does: in our tests it strained a cubic one by 3.5%.", "The moments on plutonium are the spins alone, without the orbital moment, which opposes the spin and is usually as large or larger. The real moments on plutonium, and their order, may be quite different, or they may vanish.", "r²SCAN puts the filled 5f levels of plutonium too high and the empty ones too low, so the real gap may be much wider than r²SCAN's, as it was by 1.5 to 2 eV in our tests of three dioxides.", "With spin–orbit coupling a gap in r²SCAN is usually too narrow, so it needn't be nearer the real one than the gap without."], "caution": "Some of these results are doubtful; see the notes after them.", "structure": {"cell": {"a": 13.284, "b": 4.4, "c": 8.619, "beta": 108.92}, "sites": [["K", "2a", 0, 0, 0], ["K", "2a", 0.0021, 0, 0.5047], ["Sr", "2a", 0.2936, 0, 0.6463], ["Sr", "2a", 0.2972, 0, 0.1526], ["Pu", "2a", 0.6481, 0, 0.326], ["Pu", "2a", 0.6488, 0, 0.8308], ["O", "2a", 0.1644, 0, 0.3425], ["O", "2a", 0.1668, 0, 0.8318], ["O", "2a", 0.4879, 0, 0.7151], ["O", "2a", 0.4938, 0, 0.2868], ["O", "2a", 0.6225, 0, 0.0617], ["O", "2a", 0.697, 0, 0.6069], ["O", "2a", 0.8008, 0, 0.3515], ["O", "2a", 0.805, 0, 0.9692]], "relaxed_in": "r²SCAN", "starting_structure": "a calculated one from the Alexandria database"}, "values": {"magnetic_order": "ferrimagnetic", "kind_of_order_is_decided_in_this_method": true, "net_moment_μB_per_formula_unit": 0.0, "site_moments_μB": {"Pu1": 2.67, "Pu2": -2.67, "O4": -0.13, "O3": 0.07, "O7": -0.13, "O8": 0.07, "O1": -0.04}, "with_spin_orbit": {"sizes_of_spin_moments_μB": {"Pu": 2.51}}, "without_it_on_the_same_k_points": {"sizes_of_spin_moments_μB": {"Pu": 2.67}}, "list_of_orders_from_another_structure_or_filling": [{"order": "the ground state's order (spins opposed in half of the Pu–Pu pairs at 4.34 Å and half at 7.02 Å)", "energy_meV_per_magnetic_atom": -133}, {"order": "spins opposed in all of the Pu–Pu pairs at 4.34 Å and half at 7.02 Å", "energy_meV_per_magnetic_atom": -129}, {"order": "parallel spins", "energy_meV_per_magnetic_atom": 0}, {"order": "spins opposed in none of the Pu–Pu pairs at 4.34 Å and all at 7.02 Å", "energy_meV_per_magnetic_atom": 0.7}]}, "ground_state": {"method": "r²SCAN", "program": "dft", "energy_above_hull_meV_per_atom": 40}, "notes_on_the_results": {"notes": ["By their coarse meshes of k-points, the list's energies can be several meV off.", "The crystal's relaxation began in space group I4mm with 7 atoms in the primitive cell, and didn't keep that symmetry.", "Its opposed Pu moments are equal, as in an antiferromagnet, and it counts as ferrimagnetic only because no symmetry relates their sites. Spins are opposed in all of the Pu1–Pu2 pairs at 4.27 Å and in all at 4.35 Å. The pairs that O bridges at over 140° are Pu–O–Pu at 4.27 Å (163°) and 4.35 Å (149°), all opposed; and Pu–O–Pu at 4.40 Å (168 to 169°), all parallel.", "This is the lowest state found from nine collinear starts. The list's distances and energies, per Pu, are from rougher runs with fewer k-points, on the structure to which parallel spins first relaxed. With the two compared states relaxed and with the full k-points, this state lies 2.1 meV per Pu below parallel spins. The list leaves out the state without moments, which lies at +1382. In the list, the states at 0 and +0.7 are metals.", "Parallel spins gain 236 meV per Pu on leaving the crystal's symmetry, under which the electrons share a degenerate level's orbitals equally. That comes from filling some of those orbitals rather than others, together with the distortion, and mostly from the filling if the atoms hardly move. The comparison of the orders allows for it.", "Spin–orbit coupling, which the search of orders leaves out, splits an f shell's levels by itself, so the real crystal may gain nothing by distorting.", "The list is from before parallel spins gained 236 meV per Pu, so its differences hold much of that gain, and aren't couplings of the spins."]}}